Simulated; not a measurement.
{"formula": "CoZn15", "space_group": "P-6m2", "property": "magnetic ground state among collinear orders", "method": {"name": "r²SCAN", "program": "dft", "known_error": "On metals of V to Ni other than oxides and halides in our tests, it told rightly whether a magnet has a net moment or is an antiferromagnet in 82 of 96, made strong magnets' net moments 14% too large on average, and gave moments to 13 of 22 that have no magnetic order. Its competing phases and elements may have used any of our builds. Put on one zero, their energies agreed within 0.13 meV per atom in nine of ten, but about one magnetic run in fifty ended in another state."}, "notes": ["The moments are spins alone, and a site's is that within a sphere whose radius is about 0.4 of its atom's shortest bond.", "Moments that are too large can reverse the polarisation's sign, as they do in iron.", "r²SCAN puts the magnetic metals Cr, Fe and Co too low in energy beside many of their compounds, so one that has been made can seem unstable, most of all where that element is among its competing phases.", "In our tests r²SCAN made most magnetic metals' net moments too large, a few by over half. A weak moment can be several times too large, and even a large one may not be real."], "caution": "Some of these results are doubtful; see the notes after them.", "values": {"magnetic_order": "ferromagnetic", "kind_of_order_is_decided_in_this_method": false, "net_moment_μB_per_formula_unit": 0.91, "magnetisation_T": 0.048, "site_moments_μB": {"Co": 1.2}, "spin_polarisation_at_fermi_level_percent": -27, "list_of_orders": [{"order": "spins opposed in none of the Co–Co pairs at 5.43 Å and all at 8.57 Å", "energy_meV_per_magnetic_atom": -5.0}, {"order": "parallel spins", "energy_meV_per_magnetic_atom": 0}, {"order": "spins opposed in 2/3 of the Co–Co pairs at 5.43 Å and none at 8.57 Å", "energy_meV_per_magnetic_atom": 10.4}, {"order": "spins opposed in 2/3 of the Co–Co pairs at 5.43 Å and half at 8.57 Å", "energy_meV_per_magnetic_atom": 11.8}]}, "structure": {"cell": {"a": 5.44, "c": 8.536}, "sites": [["Co", "1a", 0, 0, 0], ["Zn", "1b", 0, 0, 0.5], ["Zn", "2h", "1/3", "2/3", 0.2553], ["Zn", "3j", 0.4977, 0.5023, 0], ["Zn", "3k", 0.5022, 0.4978, 0.5], ["Zn", "6n", 0.8364, 0.1636, 0.2432]], "relaxed_in": "r²SCAN", "starting_structure": "a calculated one from the Alexandria database"}, "ground_state": {"method": "r²SCAN", "program": "dft", "energy_above_hull_meV_per_atom": 35}, "notes_on_the_results": {"notes": ["By their coarse meshes of k-points, the list's energies can be several meV off.", "The polarisation is averaged over about 0.1 eV, and is negative since it favours the minority spin.", "The magnetic order is undecided, since the lowest states are too close to rank with confidence. One of them has opposed spins and no net moment, and the values are for another.", "This is the lowest state found from six collinear starts. The list's distances and energies, per Co, are from rougher runs with fewer k-points, on the structure relaxed from parallel spins. With the two compared states relaxed and with the full k-points, the best other state lies 0.7 meV per Co higher. The list leaves out further states, from +14.1 up."]}}